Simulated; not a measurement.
{"formula": "TlMgPO4·6H2O", "space_group": "Pmn2_1", "property": "relaxed structure and formation energy", "method": {"name": "r²SCAN+rVV10", "program": "dft", "known_error": "On layered crystals in our tests, it missed measured formation enthalpies by 0.08 eV per atom and volumes by 1.9% on average. Its competing phases and elements may have used one too. Put on one zero, their energies agreed within 0.13 meV per atom in nine of ten, but about one magnetic run in fifty ended in another state."}, "notes": ["A learned potential took the relaxation's first steps, and DFT finished it. No distortion of lower symmetry was looked for, except any that an order of spins or orbitals brings, so the crystal may be unstable against one.", "The values with spin–orbit coupling rest on a further run, with no atom moved. All the others leave it out.", "The hull is built from a list of measured and predicted phases of these elements, in the same method. Most of those were relaxed by a learned potential and then loosely by DFT, which in a few left the potential's cell as it was.", "Without spin–orbit coupling, which lowers free atoms of Tl, Pb, Bi and Po, the cohesive energy is too high.", "The formation energy leaves out zero-point energy, which matters with so much hydrogen.", "A label such as H1 counts that element's sites, in the structure's order.", "Our list of phases has no other structure of this formula, so none was compared.", "The gap in r²SCAN+rVV10 is typically 20 to 30% too narrow, by our tests.", "With spin–orbit coupling a gap in r²SCAN+rVV10 is usually too narrow, so it needn't be nearer the real one than the gap without."], "values": {"formation_energy_eV_per_atom": -1.466, "energy_above_hull_meV_per_atom": 0, "cohesive_energy_eV_per_atom": 4.04, "band_gap_eV": 5.05, "gap_is_direct": false, "least_direct_gap_eV": 5.12, "density_g_per_cm3": 3.12, "volume_Å3_per_atom": 9.18, "magnetic_order": "none", "formation_energy_with_spin_orbit_eV_per_atom": -1.459, "band_gap_with_spin_orbit_eV": 4.66, "least_direct_gap_with_spin_orbit_eV": 4.73, "dimensions_of_bonding": 2, "is_polar": true, "nearest_neighbours_Å": {"H–O": 0.98, "P–O": 1.53, "Mg–O": 2.05, "Tl–O": 2.87}, "neighbours": {"Tl": "5 O (2 at 2.87, 2 at 2.96 and 1 at 2.99 Å) [3 more O at 3.48 to 3.52 Å]", "Mg": "6 O at 2.05 to 2.11 Å [MgO₆ octahedron, angles 88 to 96°]", "H1": "1 O at 0.98 Å, facing 1 O at 1.87 Å (O–H···O 169°)", "H2, H3, H4, H5, H6 and H7": "1 O at 0.99 to 1.00 Å, facing 1 O at 1.59 to 1.64 Å (O–H···O 171 to 178°)", "P": "4 O (1 at 1.53, 2 at 1.54 and 1 at 1.55 Å)", "O1 and O4": "2 H at 0.98 to 1.00 Å (106 to 108° apart) and 1 Mg at 2.07 to 2.11 Å", "O2": "1 P at 1.53 Å and 1 Tl at 2.99 Å (P–O–Tl 117°)", "O3 and O5": "1 P at 1.54 to 1.55 Å", "O6 and O7": "2 H at 0.99 to 1.00 Å (106° apart), 1 Mg at 2.05 to 2.08 Å and 1 Tl at 2.87 to 2.96 Å"}, "shortest_distances_of_other_pairs_Å": {"Tl–Mg": 3.85}, "lowest_mixture_of_other_formulas": [{"formula": "Mg3(PO4)2·8H2O", "space_group": "C2/m", "share_of_atoms": 0.493, "formation_energy_eV_per_atom": -1.732, "structure_is_from": "the Materials Project"}, {"formula": "H2O", "space_group": "R-3", "share_of_atoms": 0.4, "formation_energy_eV_per_atom": -1.067, "structure_is_from": "the Materials Project"}, {"formula": "Tl3PO4", "space_group": "P6_3", "share_of_atoms": 0.107, "formation_energy_eV_per_atom": -1.697, "structure_is_from": "the Materials Project"}], "energy_above_that_mixture_meV_per_atom": -4}, "structure": {"cell": {"a": 6.764, "b": 6.088, "c": 11.146}, "sites": [["Tl", "2a", 0, 0.1332, 0.0083], ["Mg", "2a", 0, 0.1143, 0.3539], ["H", "2a", 0, 0.6634, 0.3849], ["H", "2a", 0, 0.7681, 0.5161], ["H", "4b", 0.1184, 0.4936, 0.2344], ["H", "4b", 0.1748, 0.6834, 0.9226], ["H", "4b", 0.1758, 0.8903, 0.706], ["H", "4b", 0.2052, 0.2906, 0.5444], ["H", "4b", 0.2474, 0.1379, 0.7208], ["P", "2a", 0, 0.5111, 0.7211], ["O", "2a", 0, 0.4304, 0.2755], ["O", "2a", 0, 0.5401, 0.8579], ["O", "2a", 0, 0.7398, 0.6596], ["O", "2a", 0, 0.8026, 0.4286], ["O", "4b", 0.1872, 0.3868, 0.6805], ["O", "4b", 0.2103, 0.0168, 0.2322], ["O", "4b", 0.2279, 0.2202, 0.4649]], "relaxed_in": "r²SCAN+rVV10", "before_relaxation": {"source": "a calculated one from the Materials Project", "space_group": "Pmn2_1", "cell": {"a": 6.909, "b": 6.143, "c": 11.366}, "sites": [["Tl", "2a", 0, 0.1283, 0], ["Mg", "2a", 0, 0.1168, 0.3549], ["H", "2a", 0, 0.6683, 0.3905], ["H", "2a", 0, 0.7722, 0.5218], ["H", "4b", 0.1178, 0.4932, 0.2322], ["H", "4b", 0.1758, 0.6731, 0.9218], ["H", "4b", 0.1765, 0.896, 0.7102], ["H", "4b", 0.2048, 0.3003, 0.5432], ["H", "4b", 0.2494, 0.1439, 0.7216], ["P", "2a", 0, 0.5138, 0.7206], ["O", "2a", 0, 0.4344, 0.2741], ["O", "2a", 0, 0.5337, 0.8567], ["O", "2a", 0, 0.7464, 0.6642], ["O", "2a", 0, 0.8065, 0.4347], ["O", "4b", 0.1855, 0.392, 0.6784], ["O", "4b", 0.2112, 0.0109, 0.2366], ["O", "4b", 0.2268, 0.2316, 0.4637]]}}, "notes_on_the_results": {"notes": ["Through its 5 O, Tl shares an edge with 1 Mg, and corners with 2 Mg and 1 P. Through its 6 O, Mg shares an edge with 1 Tl, and corners with 2 Tl. Through its 4 O, P shares a corner with 1 Tl.", "The strongest bonds, judged by their lengths, form layers, and the shortest contact between those is H–O at 1.59 Å. Between atoms other than H it is O–O at 2.59 Å.", "The formation energy is relative to hcp Tl, hcp Mg, H₂ molecules, black P (measured enthalpies usually start from red P or else from white P, which lies higher) and O₂ molecules.", "The relaxed crystal is itself among the listed phases, one from the Materials Project, and the Materials Project or the COD lists a sample in its space group.", "No moments survive from a start with parallel spins.", "The band gap is indirect, from a point near k = (0.34, 0.42, 0) to Γ. The least direct gap lies at Γ. Here k is in the reciprocal axes of the conventional cell."]}, "run_times": {"relaxation_and_ground_state": ["The learned potential PET-MAD, first guess at the structure, which DFT may not use (50 atoms): 24 s on 4 vCPUs (Intel Xeon).", "r²SCAN+rVV10 single point (50 atoms, 24 k-points, spin-polarised): 22 s on 16 vCPUs (AMD EPYC).", "r²SCAN+rVV10 single point (50 atoms, 18 k-points): 27 s on 4 vCPUs (AMD EPYC).", "r²SCAN+rVV10 relaxation, 2 runs (50 atoms): 20 s (90 k-points, 2 steps) and 23 s (24 k-points, 8 steps) on 16 vCPUs (AMD EPYC).", "r²SCAN+rVV10 single point with band energies, 2 runs (50 atoms, 24 k-points): 20 s (bands at 25 k-points) and 25 s (bands at 58 k-points) on 16 vCPUs (AMD EPYC).", "r²SCAN+rVV10+SOC single point with band energies, 2 runs (50 atoms, 18 k-points): 33 s (bands at 12 k-points) and 52 s (with a search for the band edges over many further k-points) on 16 vCPUs (AMD EPYC).", "Together these used 55 vCPU-minutes."]}}